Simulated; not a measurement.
{"material": "amorphous Ge₂₈Sb₁₇Se₅₅", "nominal_atomic_percent": {"Ge": 28.0, "Sb": 17.0, "Se": 55.0}, "how_its_cells_were_made": "A learned potential (a NEP) cooled 6 melts of about 100 atoms (starting temperature 1200 K) at 0.7 K/ps, under 0.3 GPa, and another, PET-MAD, annealed them. VASP, in r²SCAN+rVV10 without spin, then relaxed each glass's atoms and volume at 0 K. The melts were cooled under a load, which was chosen to bring six trial glasses near their measured densities. So fast a quench leaves more disorder than a real glass has, and the composition may really crystallise or unmix.", "cell": "Number 2 of 6. One cell's values scatter about the glass's.", "atoms_in_the_cell": {"Ge": 29, "Sb": 18, "Se": 57}, "structure": {"method": "A learned potential's quench, last relaxed in r²SCAN+rVV10 by our DFT code.", "cubic_cell_side_angstrom": 14.469, "positions_angstrom": {"Ge": [[9.25, 1.78, 3.82], [5.69, 5.87, 12.06], [7.65, 6.93, 0.09], [5.66, 4.84, 5.22], [12.33, 5.32, 0.85], [11.95, 14.33, 9.1], [2.28, 10.92, 4.74], [4.39, 6.56, 6.5], [3.05, 14.05, 5.56], [14.31, 9.12, 11.4], [0.99, 3.77, 1.89], [3.76, 10.92, 1.48], [6.27, 2.26, 10.53], [12.55, 1.71, 1.11], [2.24, 4.51, 6.62], [5.8, 10.77, 12.26], [6.26, 7.88, 9.38], [0.53, 12.17, 7.31], [3.21, 2.02, 3.47], [12.82, 6.51, 9.83], [14.22, 3.7, 6.78], [7.75, 9.91, 9.2], [4.34, 10.58, 8.12], [9.18, 4.18, 4.58], [11.65, 3.38, 8.48], [13.91, 12.71, 11.49], [10.53, 10.24, 1.97], [5.98, 14.36, 12.88], [7.42, 13.18, 9.89]], "Sb": [[6.43, 10.29, 1.65], [9.78, 10.84, 6.04], [7.3, 12.28, 3.65], [1.66, 1.17, 8.67], [0.71, 6.33, 13.09], [9.13, 4.76, 11.88], [11.02, 14.21, 4.22], [6.12, 4.53, 2.59], [11.35, 8.27, 13.41], [2.27, 12.95, 13.61], [12.39, 5.23, 12.62], [12.97, 9.32, 4.63], [6.2, 0.04, 2.06], [12.86, 2.35, 12.11], [8.61, 1.5, 7.57], [10.48, 6.92, 6.88], [3.73, 2.24, 11.51], [4.5, 6.93, 2.14]], "Se": [[8.21, 10.96, 11.28], [11.8, 3.54, 2.39], [14.46, 1.16, 6.78], [4.97, 13.01, 11.19], [2.39, 6.5, 5.21], [4.49, 1.41, 13.87], [0.25, 2.21, 0.19], [9.99, 9.76, 8.35], [2.23, 9.57, 2.82], [0.96, 11.06, 10.62], [0.82, 2.67, 3.94], [3.3, 3.79, 1.56], [9.65, 12.77, 2.47], [0.9, 12.89, 4.8], [2.83, 13.37, 8.02], [4.39, 11.93, 5.08], [10.99, 7.16, 1.45], [11.12, 1.34, 13.75], [7.04, 4.59, 13.79], [12.29, 11.45, 6.04], [7.8, 1.13, 11.97], [3.46, 4.68, 12.02], [12.1, 8.97, 10.66], [12.95, 14.33, 2.51], [8.43, 5.65, 2.89], [11.68, 12.64, 10.87], [14.26, 8.72, 13.79], [6.18, 1.0, 8.47], [12.97, 7.28, 7.41], [2.97, 13.18, 1.67], [1.39, 9.88, 6.66], [14.13, 12.7, 13.84], [7.06, 4.43, 10.05], [10.59, 10.64, 14.0], [0.59, 0.28, 10.91], [8.24, 1.66, 1.68], [8.76, 7.33, 12.2], [0.06, 5.96, 1.71], [10.36, 8.6, 4.66], [11.28, 5.0, 5.27], [10.44, 5.39, 9.4], [4.1, 3.02, 5.72], [6.98, 13.03, 0.05], [5.2, 7.63, 14.16], [9.71, 13.63, 8.11], [6.66, 11.69, 7.9], [4.58, 9.4, 10.46], [5.61, 8.58, 6.96], [1.08, 7.27, 10.6], [6.1, 8.53, 3.48], [3.02, 10.46, 13.72], [12.96, 10.48, 2.36], [7.66, 0.68, 5.29], [14.02, 3.91, 9.28], [10.88, 1.9, 10.38], [7.68, 4.44, 6.47], [3.59, 5.46, 8.43]]}}, "density": {"method": "The volume that VASP's r²SCAN+rVV10 gave after the learned potential's quench.", "known_error": "It was about 4% under the measured density in 32 chalcogenide glasses and films.", "g_per_cm3": 4.82}, "thermal_conductivity": {"method": "Calculated by the harmonic theory of Allen and Feldman, in r²SCAN+rVV10 without spin, by our plane-wave PAW DFT code. That relaxed the cell's atoms again at its volume, to 0.003 eV/Å, and found its force constants by perturbation theory, at 300 eV and Γ. They were interpolated to 4×4×4 wavevectors, with the long-ranged forces of the Born charges. A mode's diffusivity sums its couplings to the others by the heat flux, and we gave that sum's delta function a Gaussian's standard deviation of 0.37 meV, which is four spacings of the lower half of the modes. The modes have Bose–Einstein statistics, and the structure is frozen at every temperature. Anharmonicity, the long free paths of sound waves, any electrons' heat and a film's interfaces are left out.", "known_error": "It usually reads low, and it failed its check on changes. For about 35 chalcogenide glasses and films at room temperature, it gave a median of about 0.75 of the measured value, and 0.6 to 1.15 for eight in ten. Most bulk selenides read about 0.7, as did Ge₂Sb₂Te₅, the best-measured film, while one laboratory's films and two Te-rich glasses mostly read high. It followed the changes among bulk Ge–Ga–Se glasses, but among like tellurides it did worse than assuming none. Other temperatures are unchecked, and many such glasses soften or crystallise below 600 K.", "at_300_k_w_per_m_k": 0.159, "along_x_y_and_z_at_300_k_w_per_m_k": [0.136, 0.165, 0.177], "by_temperature_w_per_m_k": {"100 K": 0.144, "150 K": 0.153, "200 K": 0.156, "250 K": 0.158, "300 K": 0.159, "400 K": 0.16, "500 K": 0.161, "600 K": 0.161}}, "dielectric_response": {"method": "Perturbation theory in r²SCAN+rVV10 by our DFT code, on one shifted k-point, with the ions' part from the harmonic modes at Γ. One soft mode can dominate that part in a cell.", "known_error": "These weren't checked against measurements, and defect levels in a quenched cell's gap can inflate them. In 99 chalcogenide cells the electronic constant was a median 6% above that of a method in VASP, and the static one 9%. In this cell, the program warned that the k-points may be too few for this response.", "electronic_dielectric_constant": 9.76, "static_dielectric_constant": 18.1, "mean_born_charges_e": {"Ge": 2.23, "Sb": 2.29, "Se": -1.86}}, "run_times": ["r²SCAN+rVV10 relaxation, perturbation theory with a field and Allen–Feldman sums in our DFT code (104 atoms): 1,355 s on 16 vCPUs (AMD EPYC)."]}